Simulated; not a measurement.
{"formula": "SrMnF6", "space_group": "R-3", "property": "Bader charges", "method": {"name": "r²SCAN+U (U = 1.7 eV on Mn), with Bader's analysis of the density", "program": "our DFT code", "known_error": "In our tests on over 100 crystals, our DFT code's and VASP's mean charges of an element differed by 0.01 e in the median, and by about 0.3 e at most, in perchlorates, where our DFT code's match a calculation with all the electrons."}, "notes": ["A Bader charge is not an oxidation state: in a salt it's usually smaller, and in an alloy it also counts how the atoms share the space.", "Our own script averages the atoms' charges, and gives any maximum of the density on a bond between two like atoms of a non-metal or metalloid to those atoms.", "The remaining notes are on the crystal's structure and ground state.", "In our tests on five chlorides and bromides, the gap in r²SCAN with a U was up to 1.5 eV too narrow. We have tested no fluoride, whose gap may be several eV too narrow.", "r²SCAN+U can choose the wrong magnetic order, or give one to a crystal that really has none."], "caution": "The crystal's structure or ground state is in some doubt; see the notes after the results.", "values": {"mean_charges_e": {"Sr": 1.78, "Mn": 2.29, "F": -0.68}, "mean_basin_volumes_Å3": {"Sr": 17.7, "Mn": 6.1, "F": 15.3}}, "structure": {"cell": {"a": 5.235, "c": 14.668}, "sites": [["Sr", "3a", 0, 0, 0], ["Mn", "3b", 0, 0, 0.5], ["F", "18f", -0.0306, 0.2644, 0.5718]], "relaxed_in": "r²SCAN+U (U = 1.7 eV on Mn)", "starting_structure": "a calculated one, made by putting other elements into a structure from the Materials Project or the Crystallography Open Database and relaxing it with the learned potential PET-OMat"}, "ground_state": {"method": "r²SCAN+U", "program": "our DFT code", "energy_above_hull_meV_per_atom": 30, "magnetic_order": "ferromagnetic", "kind_of_order_is_decided_in_this_method": false}, "notes_on_the_results": {"notes": ["The remaining notes are on the crystal's structure and ground state.", "The crystal lies 30 meV per atom above another structure of this formula, one built by analogy with a form of SrCrF₆, in space group R-3m.", "The magnetic order is undecided, since the lowest states are too close to rank with confidence.", "The gap depends on the order: in r²SCAN+U and on the same k-points, another state, with opposed spins and no net moment, has a gap that is 0.10 eV wider."]}, "run_times": {"this_property": ["Our DFT code, r²SCAN+U single point with Bader charges (8 atoms, 400 k-points, spin-polarised): 31 s on 4 vCPUs (AMD EPYC)."]}}